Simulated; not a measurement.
{"formula": "FrLiSe", "space_group": "P4/nmm", "property": "refractive index and optical absorption", "method": {"name": "r²SCAN+rVV10 by independent particles, moved to HSE06's gap, without excitons, local fields, phonons or spin–orbit coupling", "program": "dft", "known_error": "In our tests on 54 crystals with direct gaps over 1.2 eV, it missed the refractive index measured below the gap by 3% on average, while Abbe numbers were about a quarter too high, and absorption near the edge was often only half the measured."}, "notes": ["The onsets share the error of HSE06's gap. In our tests on 150 semiconductors to which it gave 1 to 4 eV, HSE06 missed the measured gap by 0.3 eV on average, and was up to about 1 eV too narrow in ionic ones.", "The remaining notes are on the crystal's structure and ground state.", "Nearly all the compounds of Fr from which the hull is built are copies of like elements' compounds, so a missing competing phase is likelier than usual.", "The gap in r²SCAN+rVV10 is typically 20 to 30% too narrow, by our tests.", "With spin–orbit coupling a gap in r²SCAN+rVV10 is usually too narrow, so it needn't be nearer the real one than the gap without."], "caution": "Some of these results are doubtful; see the notes after them.", "values": {"refractive_index_at_long_wavelengths": 2.14, "electronic_permittivity": 4.57, "refractive_index_at_589_nm": 2.25, "refractive_index_at_589_nm_by_polarisation": {"across c": 2.26, "along c": 2.24}, "birefringence_at_long_wavelengths": 0.014, "birefringence_at_589_nm": 0.023, "abbe_number": 12, "onset_of_direct_absorption_at_1_per_μm_eV": 2.96, "onset_above_band_gap_eV": 0.1, "onset_of_direct_absorption_at_10_per_μm_eV": 3.75, "direct_absorption_at_589_nm_per_μm": 0, "efficiency_of_an_ideal_solar_cell_0.5_μm_thick_by_direct_absorption_percent": 4.8}, "structure": {"origin_choice": 2, "cell": {"a": 4.668, "c": 8.143}, "sites": [["Fr", "2c", 0.25, 0.25, 0.344], ["Li", "2a", 0.75, 0.25, 0], ["Se", "2c", 0.25, 0.25, 0.8393]], "relaxed_in": "r²SCAN+rVV10", "starting_structure": "a guess, made by putting other elements into another crystal's structure, with its cell estimated from like compounds, by learned potentials and a fit to DFT's volumes"}, "ground_state": {"method": "r²SCAN+rVV10", "program": "dft", "energy_above_hull_meV_per_atom": 0, "magnetic_order": "none"}, "notes_on_the_results": {"notes": ["Every transition is moved up by 0.31 eV, which makes the least direct gap 2.92 eV, as in HSE06. The band gap in HSE06 is 2.86 eV, and without phonons nothing is absorbed between the two.", "The transition across r²SCAN+rVV10's least direct gap, at Γ, is allowed: its Kane energy 2|p|²/m is 4.96 eV, as a mean over polarisations (7.4 across c and 0.00 along c). That is summed over the 2 transitions within about 0.03 eV of the lowest.", "Some polarisation reaches 1 per μm at 2.94 eV, and at 3.22 eV all of them do, a spread of 0.28 eV. By axis, it is first reached at 2.94 eV across c and 3.22 eV along c.", "Up to 10 eV, the mean ε₂, smoothed by 0.1 eV, has a peak of 8.8 at 5.7 eV.", "Sunlight (AM1.5G) offers 2.7 mA/cm² above the band gap of 2.86 eV, of which a film 500 nm thick on a mirror, with no reflection at its front, absorbs 2.0 by direct transitions. With only the radiative loss of a perfect absorber with that gap, a film's efficiency would be 4.8%.", "Spin–orbit coupling, which is left out, narrows the least direct gap by 0.19 eV, and may move the onsets by as much. The Abbe number would be lower, with the edge so near to blue light."]}, "run_times": {"this_property": ["HSE06 single point with band energies (6 atoms, 75 k-points, bands at 4 k-points): 8 s on 16 vCPUs (Intel Xeon).", "r²SCAN+rVV10 single point with independent-particle optics, 2 runs (6 atoms, 100 k-points): 19 s (1 k-point for the optics, 14 empty bands) and 84 s (32 empty bands, k·p interpolation between the k-points) on 4 vCPUs (Intel Xeon).", "Together these used 9.0 vCPU-minutes."]}}